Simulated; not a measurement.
{"formula": "Cs2CeAcS4", "space_group": "P2/m", "property": "band gap", "method": {"name": "HSE06, without phonons or spin–orbit coupling", "program": "dft", "known_error": "We have no test on such magnets, and in our tests on 44 magnetic insulators of 3d metals HSE06 missed the measured gap by 0.7 eV on average."}, "notes": ["Spin–orbit coupling, which is left out, splits a partly filled f shell, and may change this gap markedly.", "Coordinates of k are in the reciprocal axes of the conventional cell.", "The remaining notes are on the crystal's structure and ground state.", "r²SCAN leaves the 4f electron of trivalent Ce at the Fermi level, which can make an insulator a metal. A partly filled 4f shell has several states in r²SCAN, and a calculation can end in one that is up to 0.1 eV per atom above the lowest.", "r²SCAN+rVV10 can choose the wrong magnetic order, or give one to a crystal that really has none."], "caution": "The crystal's structure or ground state is in some doubt; see the notes after the results.", "structure": {"cell": {"a": 7.548, "b": 4.357, "c": 8.426, "beta": 107.37}, "sites": [["Cs", "1a", 0, 0, 0], ["Cs", "1e", 0.5, 0.5, 0], ["Ce", "1f", 0, 0.5, 0.5], ["Ac", "1g", 0.5, 0, 0.5], ["S", "2m", 0.2208, 0, 0.6889], ["S", "2n", 0.2594, 0.5, 0.3069]], "relaxed_in": "r²SCAN+rVV10", "starting_structure": "a calculated one from the Alexandria database"}, "values": {"band_gap_eV": 3.06, "gap_type": "direct", "valence_top_at": "zone-boundary point k = (0.5, 0.5, −0.5)", "conduction_bottom_at": "zone-boundary point k = (0.5, 0.5, −0.5)", "least_direct_gap_eV": 3.06, "band_gap_with_spin_orbit_eV": null}, "ground_state": {"method": "r²SCAN+rVV10", "program": "dft", "energy_above_hull_meV_per_atom": 8, "band_gap_eV": 0.85, "band_gap_with_spin_orbit_eV": 0.81, "magnetic_order": "ferromagnetic", "kind_of_order_is_decided_in_this_method": false}, "notes_on_the_results": {"notes": ["Both edges belong to the majority spin.", "HSE06 with spin–orbit coupling isn't set up here for magnets. The change that the coupling makes in r²SCAN+rVV10 would leave a gap of 3.02 eV, but what it does to this partly filled shell there needn't hold in HSE06.", "The remaining notes are on the crystal's structure and ground state.", "The magnetic order is undecided, since the lowest states are too close to rank with confidence.", "The gap depends on the order: in r²SCAN+rVV10 and on the same k-points, another state, with opposed spins and no net moment, has a gap that is 0.06 eV wider."]}, "run_times": {"this_property": ["HSE06 single point with band energies (8 atoms, 45 k-points, bands at 8 k-points, spin-polarised): 10 min on 16 vCPUs (Intel Xeon)."]}}